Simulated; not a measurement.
{"formula": "Cu2ZnSiTe2Se2", "space_group": "Fmm2", "property": "surface energy and band edges", "of": {"face": "(0 0 1)", "terminations": ["half a plane of Cu, with 2 Se at 1.26 Å beneath it as cut", "half a plane of Cu, with 2 Te at 1.54 Å beneath it as cut"]}, "method": {"name": "r²SCAN on a slab", "program": "dft"}, "notes": ["The cut leaves half of one plane on each side, and a face that ends in a whole plane can have very different values.", "The cut breaks 6.0 Cu–Se (2.41 Å) and 6.0 Cu–Te (2.55 Å) bonds per nm², for the two new faces together.", "The slab's two sides differ, so its energy and stress are their means, and any pair of numbers is in the order of the terminations.", "The slab is bare and stoichiometric. A learned potential (PET-OMat) chose its cut.", "The values leave out spin–orbit coupling.", "The remaining notes are on the crystal's structure and ground state.", "r²SCAN puts Cu's and Ag's filled d levels too high, so such a compound's gap is typically 0.6 to 1.1 eV too narrow, and can close."], "caution": "Some of these results are doubtful; see the notes after them.", "values": {"mean_surface_energy_J_per_m2": null, "ionisation_energy_eV": null, "electron_affinity_eV": null}, "structure": {"cell": {"a": 8.094, "b": 8.215, "c": 11.456}, "sites": [["Cu", "8b", 0.25, 0.25, 0], ["Zn", "4a", 0, 0, 0.2297], ["Si", "4a", 0, 0, 0.7298], ["Te", "8c", 0, 0.2421, 0.8653], ["Se", "8d", 0.2351, 0, 0.6103]], "relaxed_in": "r²SCAN", "starting_structure": "a calculated one from the Open Quantum Materials Database", "slab": {"atoms": 32, "thickness_A": 22.9, "surface_cell": {"a": 5.77, "b": 5.77, "gamma": 90.8}}}, "ground_state": {"method": "r²SCAN", "program": "dft", "energy_above_hull_meV_per_atom": 48, "magnetic_order": "none"}, "notes_on_the_results": {"notes": ["As cut, the slab seems to have an electric field inside, from a polar cut or from charge that passes between its sides, and it wasn't relaxed. Another termination of this face needn't have one. Such a field tilts a slab's levels, and makes its energy depend on its thickness. So its figures are unreliable, and none is given as a value."], "on_the_method": {"known_error": "None applies, since it gives no value."}}, "run_times": {"this_property": ["The learned potential PET-OMat, first guess at the structure, which DFT may not use (8 atoms): 9 s on 4 vCPUs (AMD EPYC).", "The learned potential PET-OMat, screening and relaxations of candidate slabs, 4 runs (at most 128 atoms): from 42 s (1 face) to 5.1 min (13 faces) on 16 vCPUs (AMD EPYC), summing to 8.2 min.", "r²SCAN single point, 16 runs: from 18 s (8 atoms, 1,024 k-points) to 4.1 min (64 atoms, 40 k-points, cell with vacuum) on 16 vCPUs (AMD EPYC), summing to 17 min.", "r²SCAN single point, 7 runs: from 18 s (8 atoms, 150 k-points) to 85 s (24 atoms, 16 k-points, cell with vacuum) on 4 vCPUs (AMD EPYC), summing to 4.7 min.", "r²SCAN relaxation in a fixed cell, 6 runs (cell with vacuum): from 36 s (24 atoms, 16 k-points, 5 steps) to 2.9 min (64 atoms, 12 k-points, 6 steps) on 16 vCPUs (AMD EPYC), summing to 7.8 min.", "r²SCAN single point with band energies, 3 runs (cell with vacuum): from 80 s (40 atoms, 16 k-points, bands at 20 k-points) to 3.8 min (64 atoms, 12 k-points, bands at 17 k-points) on 16 vCPUs (AMD EPYC), summing to 6.5 min.", "r²SCAN single point with band energies, 2 runs (8 atoms, bands at 1 k-point): 11 s (75 k-points) and 13 s (5×5×5 k-mesh) on 4 vCPUs (AMD EPYC).", "HSE06 single point with band energies (8 atoms, 75 k-points, bands at 2 k-points): 38 s on 16 vCPUs (AMD EPYC).", "HSE06 single point (8 atoms, 75 k-points): 49 s on 16 vCPUs (AMD EPYC).", "HSE06 single point, 3 runs (cell with vacuum): from 90 s (24 atoms, 9 k-points) to 4.2 min (48 atoms, 6 k-points) on 16 vCPUs (AMD EPYC), summing to 7.3 min.", "Together these used 13 vCPU-hours.", "These runs were for 6 cuts of its faces together."]}}